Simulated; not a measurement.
{"formula": "RbZn2NpCl8", "space_group": "R-3", "property": "Mössbauer parameters", "of": {"nucleus": "237Np"}, "method": {"name": "r²SCAN", "program": "dft", "known_error": "In our tests its isomer shifts missed 6 measured ones by 6 mm/s on average, of a range of 92."}, "notes": ["The parameters are for atoms at rest. They are calculated with harder PAW data than usual. Velocities are for the γ ray of 59.54 keV. They are calculated without the U, on the structure and in the magnetic order that r²SCAN+U gave. The coupling is eQVzz, for the ground level's tabulated quadrupole moment Q of +3886 mb (Stone, IAEA, INDC(NDS)-0833, 2021).", "The isomer shift is against NpAl₂, from the density at the nucleus by a straight line that is fitted to the measured shifts of 6 sites. So few sites, of which only one is in a metal, make the known error itself unsure. The one of Np(VI) was missed by 16 mm/s when it was left out of the fit. We haven't compared this nucleus's calculated couplings with measured ones.", "Spin–orbit coupling is left out, which can move the gradients at and beside Np. In our tests it moved some heavy elements' by next to nothing, and Bi's in Bi₂Se₃ by over half.", "The gradients are those of the magnetic state, whose order, uneven filling of the orbitals or slight distortion can give a site a gradient or an asymmetry that the structure's symmetry forbids.", "The remaining notes are on the crystal's structure and ground state.", "The ground state's moments on neptunium are the spins alone, without the orbital moments that spin–orbit coupling brings. The real moments on neptunium, and their order, may be quite different, or they may vanish.", "r²SCAN+U can choose the wrong magnetic order, or give one to a crystal that really has none."], "caution": "The crystal's structure or ground state is in some doubt; see the notes after the results.", "structure": {"cell": {"a": 6.436, "c": 28.526}, "sites": [["Rb", "3a", 0, 0, 0], ["Zn", "6c", 0, 0, 0.255], ["Np", "3b", 0, 0, 0.5], ["Cl", "6c", 0, 0, 0.3315], ["Cl", "18f", 0.0051, 0.3473, 0.558]], "relaxed_in": "r²SCAN+U (U = 1 eV on Np)", "starting_structure": "a calculated one from the Alexandria database"}, "values": {"sites": {"Np": {"isomer_shift_mm_per_s": 31, "quadrupole_coupling_mm_per_s": null}}}, "ground_state": {"method": "r²SCAN+U", "program": "dft", "energy_above_hull_meV_per_atom": 47, "magnetic_order": "ferromagnetic", "kind_of_order_is_decided_in_this_method": false}, "notes_on_the_results": {"notes": ["At Np the calculation gives a quadrupole coupling eQVzz of −25.18 mm/s, from Vzz = −12.9 along c and η = 0, with Vzz in 10²¹ V/m².", "No quadrupole coupling is given as a value, since the f shell may be partly filled, and this calculation can't be relied on for which of its orbitals are filled.", "No hyperfine field is given, since at Np it usually comes mostly from the 5f electrons' orbital moment, which needs spin–orbit coupling.", "The remaining notes are on the crystal's structure and ground state.", "The magnetic order is undecided, since the lowest states are too close to rank with confidence.", "The electrons with a U may settle in several states, and this is the lowest that a search found in this cell."]}, "run_times": {"this_property": ["r²SCAN single point (12 atoms, 32 k-points, spin-polarised): 29 s on 4 vCPUs (Intel Xeon).", "r²SCAN single point (12 atoms, 108 k-points, spin-polarised): 18 s on 16 vCPUs (Intel Xeon).", "r²SCAN single point with electric field gradients (12 atoms, 108 k-points, spin-polarised, 800 eV cutoff): 37 s on 16 vCPUs (Intel Xeon).", "Together these used 17 vCPU-minutes."]}}